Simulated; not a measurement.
{"formula": "Na2Li2NpO4", "space_group": "C2/m", "property": "refractive index and optical absorption", "method": {"name": "r²SCAN by independent particles, moved to HSE06's gap, without excitons, local fields, phonons or spin–orbit coupling", "program": "dft", "known_error": "We have no test on magnets, and in our tests on 54 other crystals with direct gaps over 1.2 eV, it missed the refractive index measured below the gap by 3% on average."}, "notes": ["Spin–orbit coupling, which is left out, splits a partly filled f shell, and may change the gap and this spectrum markedly.", "The onsets share the error of HSE06's gap. We have no test on such magnets, and in our tests on four magnetic dioxides of actinides HSE06 missed the measured gap by 0.3 eV on average.", "The remaining notes are on the crystal's structure and ground state.", "A partly filled 5f shell has several states in r²SCAN, and a calculation can end in one that is up to 0.1 eV per atom above the lowest, with another gap and another ranking of the magnetic orders.", "The ground state's moments on neptunium are the spins alone, without the orbital moments that spin–orbit coupling brings. The real moments on neptunium, and their order, may be quite different, or they may vanish.", "r²SCAN puts the filled 5f levels of neptunium too high and the empty ones too low, so the real gap may be much wider than r²SCAN's, as it was by 1.5 to 2 eV in our tests of three dioxides.", "With spin–orbit coupling a gap in r²SCAN is usually too narrow, so it needn't be nearer the real one than the gap without.", "r²SCAN can choose the wrong magnetic order, or give one to a crystal that really has none."], "caution": "Some of these results are doubtful; see the notes after them.", "structure": {"cell": {"a": 11.115, "b": 3.409, "c": 7.976, "beta": 127.66}, "sites": [["Na", "4i", 0.1731, 0, 0.7787], ["Li", "4i", 0.3431, 0, 0.6129], ["Np", "2a", 0, 0, 0], ["O", "4i", 0.2205, 0, 0.313], ["O", "4i", 0.4356, 0, 0.124]], "relaxed_in": "r²SCAN", "starting_structure": "a calculated one from the Alexandria database"}, "values": {"refractive_index_at_long_wavelengths": 1.76, "electronic_permittivity": 3.11, "refractive_index_at_589_nm": 1.8, "refractive_index_at_589_nm_by_polarisation": {"at 22° from a": 1.73, "at 59° from c": 1.84, "nearly perpendicular to the ac plane": 1.84}, "birefringence_at_long_wavelengths": 0.101, "birefringence_at_589_nm": 0.111, "abbe_number": 28, "onset_of_direct_absorption_at_1_per_μm_eV": 3.58, "onset_above_band_gap_eV": 0.47, "onset_of_direct_absorption_at_10_per_μm_eV": 4.16, "direct_absorption_at_589_nm_per_μm": 0, "efficiency_of_an_ideal_solar_cell_0.5_μm_thick_by_direct_absorption_percent": 1.8}, "ground_state": {"method": "r²SCAN", "program": "dft", "energy_above_hull_meV_per_atom": 20, "magnetic_order": "antiferromagnetic"}, "notes_on_the_results": {"notes": ["Every transition is moved up by 1.63 eV, which makes the least direct gap 3.11 eV, as in HSE06. That is also its band gap.", "The transition across r²SCAN's least direct gap is forbidden or nearly so: its Kane energy 2|p|²/m is under 0.01 eV. No transition at that point up to 3.0 eV higher has a mean Kane energy of 1 eV.", "Direct absorption that is under 1 per μm, but can still matter in a thick piece, begins at the least direct gap of 3.11 eV.", "Some polarisation reaches 1 per μm at 3.11 eV, and at 3.80 eV all of them do, a spread of 0.69 eV. The first polarisation lies at 25° from a and the last at 14° from b, 84° apart. In between, the strongest absorption falls back to 0.89 per μm, at 3.40 eV.", "Up to 10 eV, the mean ε₂, smoothed by 0.1 eV, has peaks of 0.71 at 4.2 eV, 0.66 at 5.0 eV, 2.2 at 6.6 eV and 4.2 at 8.0 eV.", "Sunlight (AM1.5G) offers 1.3 mA/cm² above the band gap of 3.11 eV, of which a film 500 nm thick on a mirror, with no reflection at its front, absorbs 0.7. With only the radiative loss of a perfect absorber with that gap, a film's efficiency would be 1.8%. That is as uncertain as the absorption near the edge.", "The shift exceeds the gap that it corrects, so the strength of the absorption near the edge is uncertain. Where that absorption is strong, the index is uncertain too, even at long wavelengths. In a magnet one shift for all transitions is crude, and those within an ion's own shell, which colour many such crystals, are missing. With Np, spin–orbit coupling could lower the edge by anything from almost nothing to about 1.2 eV, and no value from this spectrum is corrected for that. If p, d or f levels of Np form a band edge, spin–orbit coupling mixes them, which can brighten a weak or forbidden transition, though not one that parity forbids, and can shrink the spread between polarisations. r²SCAN misplaces the f levels of Np, so the transitions from or to them are unreliable."]}, "run_times": {"this_property": ["HSE06 single point with band energies, 2 runs (18 atoms, 36 k-points, bands at 9 k-points, spin-polarised): 6.2 to 7.2 min each on 16 vCPUs (AMD EPYC).", "PBEsol+U single point, 2 runs (18 atoms, 18 k-points, spin-polarised): 7 to 26 s each on 4 vCPUs (Intel Xeon).", "PBEsol+U single point (18 atoms, 18 k-points, spin-polarised): 17 s on 16 vCPUs (AMD EPYC).", "PBEsol+U search for the lowest filling of the orbitals (18 atoms, 18 k-points, spin-polarised, light settings): 96 s on 4 vCPUs (Intel Xeon).", "r²SCAN single point with independent-particle optics, 2 runs (18 atoms, 180 k-points, spin-polarised): 46 s (1 k-point for the optics, 48 empty bands) and 8.1 min (77 empty bands, k·p interpolation between the k-points) on 16 vCPUs (AMD EPYC).", "Together these used 6.1 vCPU-hours."]}}